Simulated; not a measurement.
{"formula": "Sc2CO", "space_group": "C2/c", "property": "orbital make-up of the electronic states", "method": {"name": "r²SCAN, with Löwdin's projections of the states", "program": "our DFT code", "known_error": "In our tests on 61 crystals, our DFT code and VASP agreed within 0.05 eV on a centre and 1 point on a share nine times in ten, but another choice of orbitals often changes a share by 10 to 60% of itself, and typically moves a centre by 0.1 eV, or by 0.3 for an early metal's d and 0.7 for a metal's p."}, "notes": ["Our DFT code projects the states on free atoms' orbitals, made orthogonal by Löwdin's method, and our own script averages over energy, so counts and shares are approximate.", "A shell's centre is the mean energy of the middle 80% of its filled states, over all its element's atoms, and its marks are the means around their 10% and 90% points. Its count includes its share of the bonds, so a formally empty shell has one too.", "What a shell has below the lowest energy that is counted, as in the 2s bands of N, O and F, is left out, so its count can be short.", "Energies are from the Fermi level, and states are counted down to −12 eV. A shell may have gaps between its marks, so its centre is a mean and needn't be a level. Weight in a distant band can pull a mark far out, and the centre too.", "Densities of states are of both spins, and are converged to about 5%, except beside narrow peaks and in dips. Those at the Fermi level are averaged over about 0.1 eV, so beside a steep edge they take in its tail.", "The rest of the states lies in shells that aren't named, such as most elements' outer s, or in no orbital, as between the atoms. Most metals' empty p shells aren't projected on, so their neighbours' counts and shares take in part of that weight.", "The d shell of Sc is wide enough to take in part of the neighbours' states, so its weight in the filled states and at the Fermi level can be too high."], "caution": "The crystal's structure or ground state is in some doubt; see the notes after the results.", "values": {"filled_shells": {"Sc 3d": {"electrons_per_atom": 1.6, "centre_eV": -2.86, "lower_mark_eV": -7.6, "upper_mark_eV": -0.8}, "C 2p": {"electrons_per_atom": 3.5, "centre_eV": -1.63, "lower_mark_eV": -2.8, "upper_mark_eV": -0.7}, "O 2p": {"electrons_per_atom": 5.0, "centre_eV": -5.06, "lower_mark_eV": -5.8, "upper_mark_eV": -4.1}}, "states_at_the_fermi_level_per_eV_per_atom": 0.026, "mean_states_per_eV_per_atom_in_ranges_from_the_fermi_level": {"−1.5 to 0 eV": 0.45, "−0.3 to 0 eV": 0.057, "0 to 0.3 eV": 0.03, "0 to 1.5 eV": 0.11}, "shares_at_the_fermi_level_percent": {"Sc 3d": 62, "C 2p": 31, "O 2p": 5, "the rest": 2}, "states_at_the_fermi_level_per_eV_per_atom_of_its_element": {"Sc 3d": 0.032, "C 2p": 0.032, "O 2p": 0.006}}, "structure": {"cell": {"a": 6.452, "b": 12.893, "c": 5.606, "beta": 125.05}, "sites": [["Sc", "8f", 0.24, 0.0627, 0.2402], ["Sc", "8f", 0.2448, 0.1877, 0.74], ["C", "4e", 0, 0.1889, 0.25], ["C", "4e", 0, 0.9361, 0.25], ["O", "4e", 0, 0.4391, 0.25], ["O", "4e", 0, 0.686, 0.25]], "relaxed_in": "r²SCAN", "starting_structure": "a calculated one from the Alexandria database"}, "ground_state": {"method": "r²SCAN", "program": "our DFT code", "energy_above_hull_meV_per_atom": 11, "magnetic_order": "none"}, "notes_on_the_results": {"notes": ["Within 1.5 eV of the Fermi level the density of states, per eV and atom and averaged over about 0.1 eV, is highest (0.79) at −1.40 eV. It stays above half of that from −2.73 to −0.58 eV, which reaches beyond those 1.5 eV. Within 1.5 eV of the Fermi level it is lowest (0.022) at +0.05 eV.", "The remaining notes are on the crystal's structure and ground state.", "The crystal lies 11 meV per atom above another structure of this formula, one from our own calculations in space group I4_1/amd.", "The ground state's bands, in r²SCAN, touch or overlap only slightly, and that functional can close a real gap."]}, "run_times": {"this_property": ["Our DFT code, r²SCAN single point with density of states (16 atoms, 7×7×7 k-mesh, 14×14×14 k-mesh for the density of states): 51 s on 16 vCPUs (AMD EPYC)."]}}